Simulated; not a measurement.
{"formula": "CuSbS2", "space_group": "Pnma", "property": "relaxed structure and ground state", "method": {"name": "r²SCAN+D3", "program": "dft", "in_general": "The crystal is relaxed with density functional theory in a plane-wave PAW code, using r²SCAN+D3, with spin. That is r²SCAN, a meta-GGA functional, with the D3(BJ) correction for dispersion forces. DFT starts from a learned potential's guess (PET-MAD or PET-OMat) where that lies near the starting structure, and from the starting structure too where the guess goes far. A few collinear magnetic orders are tried wherever a moment survives, and the relaxation keeps the starting symmetry unless such an order lowers it. All this is at 0 K, for perfectly ordered crystals, without zero-point energy, spin–orbit coupling or a Hubbard U. D3 adds an attraction between pairs of atoms, whose strength goes by their elements and their numbers of neighbours. It is used with Becke–Johnson damping and without its three-body term. D4 has one, but its pair terms differ too, since they depend on charges and have other fitted numbers. In the binding between layers, chains or molecules, that difference outweighed the triples in about half of 38 crystals that we compared. For some elements the pairs' strength can change abruptly with the number of neighbours, which put steps of up to 75 meV per atom in the energies of their measured crystals as we scaled the cells. Such steps turned up with Cr, Mn, Fe, Co, Ni, Ge, Mo, Tc, Ru, Pd, In, Sn, W, Re, Tl and Pb, though seldom with some of them."}, "structure": {"cell": {"a": 6.034, "b": 3.766, "c": 14.373}, "sites": [["Cu", "4c", 0.2459, 0.25, 0.1735], ["Sb", "4c", 0.274, 0.25, 0.9366], ["S", "4c", 0.122, 0.25, 0.3225], ["S", "4c", 0.378, 0.25, 0.5984]], "relaxed_in": "r²SCAN+D3", "starting_structure": "a measured one from the Crystallography Open Database", "before_relaxation": {"space_group": "Pnma", "cell": {"a": 6.016, "b": 3.797, "c": 14.499}, "sites": [["Cu", "4c", 0.2463, 0.25, 0.1721], ["Sb", "4c", 0.2755, 0.25, 0.9364], ["S", "4c", 0.131, 0.25, 0.3213], ["S", "4c", 0.376, 0.25, 0.596]]}}, "values": {"volume_Å3_per_atom": 20.41, "density_g_per_cm3": 5.07, "formation_energy_eV_per_atom": -0.32, "band_gap_eV": 1.0, "least_direct_gap_eV": 1.08, "magnetic_order": "none"}, "measured": ["Measured at an unlisted temperature: a = 6.016 Å, b = 3.797 Å and c = 14.499 Å (Razmara et al., Mineralogical Magazine, 1997; COD 9009503). The relaxed volume is 1.4% smaller. In the measured cell, the relaxed fractional coordinates put every atom within 0.06 Å of its measured place."], "notes_on_the_results": {"notes": ["Relaxed CuSbS₂: space group Pnma, 16 atoms in the primitive cell, 20.41 Å³ per atom, 5.07 g/cm³", "Neighbours: Cu has 4 S (2 at 2.27 and 2 at 2.30 Å) [CuS₄ tetrahedron]. Sb has 5 S (1 at 2.44, 2 at 2.58 and 2 at 3.13 Å) [SbS₃ trigonal pyramid; 1 more S at 3.68 Å]. S1 has 2 Cu at 2.27 Å (111° apart) and 2 Sb at 2.58 Å. S2 has 2 Cu at 2.30 Å and 3 Sb (1 at 2.44 and 2 at 3.13 Å). The shortest Cu–Sb distance is 3.41 Å, Cu–Cu 3.73 Å and Sb–Sb 3.77 Å.", "The strongest bonds, judged by their lengths, form layers, and the shortest contact between those is Sb–S at 3.13 Å. The longer bonds between the layers would make it count as three-dimensional if all were about 0.1 Å shorter, so calling it layered says little about how firmly the layers hold.", "Formation energy: −0.320 eV per atom, from fcc Cu (space group Fm-3m), rhombohedral Sb (space group R-3m) and orthorhombic S₈ (space group Fddd).", "Magnetism: no moments survive from a start with parallel spins.", "Band gap (r²SCAN+D3): 1.00 eV, indirect, from Γ to a point near k = (0.49, 0.47, 0.47). The least direct gap is 1.08 eV, at a point near k = (0.13, 0, 0). Here k is in the reciprocal axes of the conventional cell."]}, "run_times": {"this_calculation": ["r²SCAN+D3 single point (16 atoms, 24 k-points, spin-polarised): 70 s on 4 vCPUs (Intel Xeon).", "r²SCAN+D3 relaxation, 2 runs (16 atoms): 12 s (120 k-points, 2 steps) and 72 s (56 k-points, 16 steps) on 16 vCPUs (AMD EPYC).", "r²SCAN+D3 single point with band energies (16 atoms, 30 k-points, bands at 56 k-points): 7 s on 16 vCPUs (AMD EPYC).", "r²SCAN+D3 single point with band energies, 4 runs (16 atoms, 30 k-points): from 10 s (bands at 15 k-points) to 14 s (bands at 29 k-points) on 4 vCPUs (AMD EPYC), summing to 50 s.", "s-dftd3, D3 dispersion energies at several volumes (16 atoms): 1 s on 4 vCPUs (AMD EPYC).", "Together these used 32 vCPU-minutes."]}}